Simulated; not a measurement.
{"formula": "Ba3Mo2O2(PO4)4", "space_group": "P-1", "property": "surface energy and band edges", "of": {"face": "(0 0 1)", "termination": "O, with O at 0.44 Å and O at 0.54 Å beneath it as cut"}, "method": {"name": "r²SCAN+U (U = 2.7 eV on Mo) on a slab", "program": "dft"}, "notes": ["The cut breaks 9.1 Mo–O (2.01 to 2.02 Å) and 4.6 Ba–O (3.33 Å) bonds per nm², for the two new faces together.", "The slab is bare and stoichiometric. A learned potential (PET-OMat) chose its cut and starting positions, from which r²SCAN+U relaxed it, with its middle held.", "The remaining notes are on the crystal's structure and ground state.", "The gap in r²SCAN+U may be too narrow, but a U on Mo or W can also open a gap in a crystal that is really a metal.", "r²SCAN+U can choose the wrong magnetic order, or give one to a crystal that really has none.", "A U can give moments to a compound with one d electron that really has none, as it does the metal SrVO₃, and VO₂, whose ions really pair."], "caution": "Some of these results are doubtful; see the notes after them.", "structure": {"cell": {"a": 4.841, "b": 9.247, "c": 17.949, "alpha": 88.02, "beta": 88.24, "gamma": 78.39}, "sites": [["Ba", "2i", 0.0387, 0.41, 0.3471], ["Ba", "2i", 0.2781, 0.9959, 0.7491], ["Ba", "2i", 0.403, 0.5951, 0.1455], ["Mo", "2i", 0.1947, 0.2351, 0.5525], ["Mo", "2i", 0.3304, 0.7731, 0.9482], ["P", "2i", 0.1305, 0.2635, 0.178], ["P", "2i", 0.1976, 0.1539, 0.9307], ["P", "2i", 0.2595, 0.8595, 0.5651], ["P", "2i", 0.3672, 0.7119, 0.3207], ["O", "2i", -0.006, 0.7995, 0.5426], ["O", "2i", 0.0069, 0.8244, 0.877], ["O", "2i", 0.0193, 0.5768, 0.8125], ["O", "2i", 0.112, 0.8423, 0.0425], ["O", "2i", 0.158, 0.0184, 0.5911], ["O", "2i", 0.1574, 0.176, 0.2522], ["O", "2i", 0.1719, 0.6981, 0.3892], ["O", "2i", 0.192, 0.2334, 0.855], ["O", "2i", 0.2287, 0.412, 0.5342], ["O", "2i", 0.2318, 0.8146, 0.2584], ["O", "2i", 0.2955, 0.5951, 0.963], ["O", "2i", 0.3334, 0.2388, 0.9874], ["O", "2i", 0.3536, 0.9937, 0.9243], ["O", "2i", 0.3763, 0.2252, 0.6537], ["O", "2i", 0.3968, 0.7611, 0.6285], ["O", "2i", 0.438, 0.2664, 0.1481], ["O", "2i", 0.4438, 0.8616, 0.4942], ["O", "2i", 0.4729, 0.5545, 0.2935]], "relaxed_in": "r²SCAN+U (U = 2.7 eV on Mo)", "starting_structure": "a calculated one from the Materials Project", "slab": {"atoms": 108, "thickness_A": 35.9, "surface_cell": {"a": 4.84, "b": 9.25, "gamma": 78.4}}}, "values": {"surface_energy_J_per_m2": null, "ionisation_energy_eV": null, "electron_affinity_eV": null}, "ground_state": {"method": "r²SCAN+U", "program": "dft", "energy_above_hull_meV_per_atom": 0, "magnetic_order": "ferromagnetic", "kind_of_order_is_decided_in_this_method": false}, "notes_on_the_results": {"notes": ["More than 3.5 Å below the face, neighbouring atoms move 0.5 Å against each other as the slab relaxes, so it may no longer be a piece of this crystal. So its figures are unreliable, and none is given as a value.", "In the slab's middle, the orbitals that have a U started from the crystal's own filling. Near its faces they went on from a thinner slab's, which had started from that too. The free atoms were slightly shaken. Some or all of the outer Mo ions ended in another filling than the crystal's. The outer ions' other fillings weren't searched, and one may lie lower.", "The remaining notes are on the crystal's structure and ground state.", "The magnetic order is undecided, since the lowest states are too close to rank with confidence."], "on_the_method": {"known_error": "None applies, since it gives no value."}}, "run_times": {"this_property": ["The learned potential PET-OMat, first guess at the structure, which DFT may not use (54 atoms): 19 s on 4 vCPUs (AMD EPYC).", "The learned potential PET-OMat, screening and relaxations of candidate slabs, 5 runs: from 6 s (at most 96 atoms) to 36 min (at most 200 atoms, 13 faces) on 16 vCPUs (AMD EPYC), summing to 48 min.", "r²SCAN+U relaxation in a fixed cell, 9 runs (spin-polarised): from 94 s (54 atoms, 20 k-points, 8 steps) to 7.9 min (162 atoms, 4 k-points, cell with vacuum, 8 steps) on 16 vCPUs (AMD EPYC), summing to 38 min.", "r²SCAN+U single point, 11 runs (spin-polarised): from 25 s (54 atoms, 20 k-points) to 6.7 min (162 atoms, 10 k-points, cell with vacuum) on 16 vCPUs (AMD EPYC), summing to 25 min.", "r²SCAN+U single point with band energies, 4 runs (spin-polarised): from 32 s (54 atoms, 15 k-points, bands at 1 k-point) to 17 min (162 atoms, 10 k-points, bands at 22 k-points, cell with vacuum) on 16 vCPUs (AMD EPYC), summing to 36 min.", "HSE06 single point with band energies (54 atoms, 15 k-points, bands at 3 k-points, spin-polarised): 2.0 min on 32 vCPUs (AMD EPYC).", "HSE06 single point, 2 runs (108 atoms, 3 k-points, spin-polarised, cell with vacuum): 67 to 78 min each on 32 vCPUs (AMD EPYC).", "Together these used 117 vCPU-hours.", "These runs were for 3 cuts of its faces together."]}}